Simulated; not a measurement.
{"formula": "Hf2RuPdBi2", "space_group": "I-42d", "property": "point defect", "of": {"defect": "O on Bi's site"}, "method": {"name": "r²SCAN supercell at one k-point, searched from several starting structures in PBEsol, corrected for its size, and set against HSE06's band edges", "program": "VASP 6.6.1, with our DFT code for the band edges and the permittivity, and pydefect 0.10.1 for the correction"}, "notes": ["Charges from +1 to −3 were calculated, in a supercell of 60 atoms whose images lie 12.0 Å apart. There, at one mean-value k-point, away from Γ, VASP relaxed 24 defect structures with PBEsol, and then, with r²SCAN, the best at each charge that the defect held. A relaxation stops, often at its first step in the second functional, once it is predicted to gain under 4 meV more in the first or 8 meV in the second, and that gain is counted. One that runs out of steps may have up to 50 meV left. The size correction (after Kumagai and Oba) uses a static permittivity of 25 to 26 by axis, from our DFT code's perturbation theory with r²SCAN. That functional gives this crystal a direct gap of only 0.34 eV, so the permittivity is a rough one, from a coarse k-mesh that avoids the points of high symmetry.", "O₂ is taken as no richer than at 1000 K and 1 bar, and all else is at 0 K.", "Only the nearest neighbours are listed, so longer bonds may be left out.", "The remaining notes are on the crystal's structure and ground state.", "Without spin–orbit coupling, the gap in r²SCAN of a compound of Pb, Bi or Po can be far wider than the real one, as it is in PbTe and Bi₂Te₃."], "caution": "Some of these results are doubtful; see the notes after them.", "values": {"host_band_gap_eV": 0.55, "stable_charges": [0, -1, -2], "transition_levels": [{"charges": "0/-1", "above_valence_band_eV": 0.01, "below_conduction_band_eV": 0.54, "kind": "shallow acceptor"}, {"charges": "-1/-2", "above_valence_band_eV": 0.43, "below_conduction_band_eV": 0.12}], "formation_energy_with_fermi_level_at_valence_band_top_eV": {"0": 4.97, "-1": 4.98, "-2": 5.41}, "formation_energy_with_fermi_level_in_mid_gap_eV": 4.71, "growth_for_these_energies": {"favours_the_defect": "most", "chemical_potentials_from_elements_at_0_K_eV": {"O": -5.44, "Bi": 0.0}, "in_equilibrium_with": ["the phases into which the crystal would decompose, in its place", "elemental Bi", "solid Hf₈Bi₉ (structure by analogy)", "solid HfO₂ from the Materials Project"]}, "unpaired_electrons": {"-1": 0, "-2": 1}}, "structure": {"cell": {"a": 6.424, "c": 12.797}, "sites": [["Hf", "8d", 0.2403, 0.25, 0.125], ["Ru", "4a", 0, 0, 0], ["Pd", "4b", 0, 0, 0.5], ["Bi", "8d", 0.7517, 0.25, 0.125]], "relaxed_in": "r²SCAN", "starting_structure": "a calculated one from the Open Quantum Materials Database"}, "ground_state": {"method": "r²SCAN", "program": "our DFT code", "energy_above_hull_meV_per_atom": 31, "magnetic_order": "none"}, "notes_on_the_results": {"notes": ["Aligned by the mean electrostatic potential, HSE06's valence-band top lies 0.13 eV below r²SCAN's, and its conduction-band bottom 0.09 eV above r²SCAN's, whose gap is 0.33 eV with the supercell's settings. These values leave out spin–orbit coupling, which widens the ground state's gap by 0.03 eV. Unless it is said below, a deep level stays put while those edges move, so its depth changes by that edge's shift.", "The level (0/−1) is shallow: no deeper state of its hole was found by a search that began in PBEsol, and a hydrogen-like model with a calculated band mass of 0.46 free-electron masses binds it by under 0.01 eV.", "At a charge of −1, it has 3 Hf at 1.96 to 2.22 Å and 1 Pd at 2.22 Å, where Bi had 2 Ru at 2.77 Å, 2 Pd at 2.78 Å and 6 Hf at 3.14 to 3.29 Å (of which 3 Hf are now 3.90 to 4.62 Å away, 2 Ru are now 3.21 Å away and 1 Pd is now 4.04 Å away), and lies 1.7 Å off the site, and one Hf atom has moved 2.4 Å towards the defect's site. At a charge of −2, with one unpaired electron and 54% of the atoms' spin on three Hf and two Ru, it has 3 Hf at 1.95 to 2.22 Å and 1 Pd at 2.22 Å, where Bi had 2 Ru at 2.77 Å, 2 Pd at 2.78 Å and 6 Hf at 3.14 to 3.29 Å (of which 3 Hf are now 3.93 to 4.63 Å away, 2 Ru are now 3.24 Å away and 1 Pd is now 4.09 Å away), and lies 1.7 Å off the site, and one Hf atom has moved 2.4 Å towards the defect's site.", "These energies put the crystal 31 meV per atom above its competing phases of other formulas, so it is taken as level with them, which narrows the chemical potentials' range or fixes them.", "This method can miss carriers that trap themselves on low-spin Co in its oxides, so it may miss one on Pd and Ru here, and a shallow level may in truth be deep. That near the conduction-band bottom, and at so high a charge, (−1/−2) may not lie in the gap at all, given the error of the correction for the cell's size.", "With the Fermi level at the valence-band top, the formation energy is 6.30 eV at a charge of +1 and 7.37 eV at −3. By these runs those charges are never stable, and in a larger cell the defect may not keep them."], "on_the_method": {"known_error": "Twenty donors' levels were 0.15 eV from measured ones on average, but the seven deeper than 0.1 eV were 0.4 off and the worst 1.4; formation energies were 0.5 eV off for Schottky and Frenkel pairs, nearly all in halides, and a like calculation of neutral oxygen vacancies was 0.8 eV off."}}, "run_times": {"this_property": ["Our DFT code, r²SCAN single point (12 atoms, 32 k-points): 10 s on 4 vCPUs (AMD EPYC).", "Our DFT code, HSE06 single point with band energies (12 atoms, 75 k-points, bands at 2 k-points): 2.3 min on 16 vCPUs (AMD EPYC).", "Our DFT code, r²SCAN single point with band energies (12 atoms, 75 k-points, bands at 4 k-points): 17 s on 4 vCPUs (AMD EPYC).", "Our DFT code, r²SCAN DFPT permittivity and Born charges with their ground state (12 atoms, 32 k-points): 19 min on 4 vCPUs (AMD EPYC).", "Our DFT code, r²SCAN DFPT Γ-point phonons with their ground state (12 atoms, 32 k-points): 15 min on 16 vCPUs (AMD EPYC).", "pydefect, finite-size charge corrections, 26 runs: 2 to 3 s each on 4 vCPUs, summing to 60 s.", "Its runs, timed or not, include those on the perfect crystal, and any on an element, but not those behind its hull of competing phases."]}}